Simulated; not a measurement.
{"formula": "MgCr6Ge6", "space_group": "Amm2", "property": "Bader charges", "method": {"name": "r²SCAN, with Bader's analysis of the density", "program": "our DFT code", "known_error": "In our tests on over 100 crystals, our DFT code's and VASP's mean charges of an element differed by 0.01 e in the median, and by about 0.3 e at most, in perchlorates, where our DFT code's match a calculation with all the electrons."}, "notes": ["Sites are numbered by element in the order of the structure's list, and are given only where an element's atoms differ by 0.05 e or more.", "A Bader charge is not an oxidation state: in a salt it's usually smaller, and in an alloy it also counts how the atoms share the space.", "Our own script averages the atoms' charges, and gives any maximum of the density on a bond between two like atoms of a non-metal or metalloid to those atoms.", "Electrons between the atoms, as in an electride, count as an atom's unless the density has a maximum there.", "The remaining notes are on the crystal's structure and ground state.", "r²SCAN puts the magnetic metals Cr, Fe and Co too low in energy beside many of their compounds, so one that has been made can seem unstable, most of all where that element is among its competing phases.", "r²SCAN can give a metal moments that are too large, or that the real one lacks, and can choose the wrong order.", "r²SCAN's large moments on Cr made several metals' volumes over 5% too large in our tests."], "caution": "The crystal's structure or ground state is in some doubt; see the notes after the results.", "structure": {"cell": {"a": 8.219, "b": 9.368, "c": 5.211}, "sites": [["Mg", "2a", 0, 0, 0], ["Cr", "4c", 0.2505, 0, 0.4716], ["Cr", "8f", 0.2505, 0.243, 0.2538], ["Ge", "4c", 0.338, 0, 0.973], ["Ge", "4d", 0, 0.1643, 0.5048], ["Ge", "4e", 0.5, 0.1648, 0.5098]], "relaxed_in": "r²SCAN", "starting_structure": "a guess, made by putting other elements into another crystal's structure, and relaxing or resizing it with learned potentials"}, "values": {"mean_charges_e": {"Mg": 1.64, "Cr": 0.51, "Ge": -0.79}, "charges_of_unlike_sites_e": {"Ge1": -0.74, "Ge2": -1.08, "Ge3": -0.54}, "mean_basin_volumes_Å3": {"Mg": 6.3, "Cr": 12.1, "Ge": 20.3}}, "ground_state": {"method": "r²SCAN", "program": "our DFT code", "energy_above_hull_meV_per_atom": 13, "magnetic_order": "antiferromagnetic"}, "notes_on_the_results": {"notes": ["The remaining notes are on the crystal's structure and ground state.", "The crystal's relaxation began in space group P6/mmm with 13 atoms in the primitive cell, and didn't keep that symmetry.", "A non-collinear magnetic order, of which none was calculated, is likely to be lower."]}, "run_times": {"this_property": ["Our DFT code, r²SCAN single point with Bader charges (26 atoms, 224 k-points, spin-polarised): 79 s on 16 vCPUs (AMD EPYC)."]}}